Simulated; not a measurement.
{"formula": "Sr3O(CO4)", "space_group": "I4/mcm", "property": "band gap under pressure", "method": {"name": "r²SCAN, from cells of slightly less and more volume with the shape and atoms relaxed, at 0 K", "program": "dft", "known_error": "In our tests of r²SCAN on nine mostly stiff crystals without moments, the gap's dE/d ln V was on average 1.0 eV from the measured one and its dE/dP 7 meV per GPa, though a soft crystal's error per GPa can be many times that."}, "notes": ["The remaining notes are on the crystal's structure and ground state.", "The gap in r²SCAN is typically 20 to 30% too narrow, by our tests."], "caution": "Some of these results are doubtful; see the notes after them.", "values": {"gap_slope_with_pressure_meV_per_GPa": null, "gap_slope_with_log_volume_eV": null, "least_direct_gap_slope_with_log_volume_eV": 0.19, "hydrostatic_bulk_modulus_GPa": 106}, "structure": {"cell": {"a": 6.816, "c": 10.023}, "sites": [["Sr", "4a", 0, 0, 0.25], ["Sr", "8h", 0.1814, 0.6814, 0], ["C", "4b", 0, 0.5, 0.25], ["O", "4c", 0, 0, 0], ["O", "16l", 0.1182, 0.6182, 0.3328]], "relaxed_in": "r²SCAN", "starting_structure": "a guess, made by putting other elements into a known structure and scaling its cell"}, "ground_state": {"method": "r²SCAN", "program": "dft", "energy_above_hull_meV_per_atom": 71, "band_gap_eV": 5.47, "magnetic_order": "none"}, "notes_on_the_results": {"notes": ["With 2% less and more volume (steps of 0.02 in ln V), and the shape and atoms relaxed, the pressure changes by +2.21 and −2.02 GPa, which is a bulk modulus of 106 GPa. Each 1% of volume changes a by 0.38% and c by 0.24%.", "The r²SCAN gap changes by −5 meV when squeezed and by −22 meV when stretched. Those make no single slope, as the bottom of the conduction bands moves to another k-point when stretched. The squeezed side alone gives a dE/d ln V of 0.24 eV and the stretched side −1.11, and neither counts as a result.", "The least direct gap changes by −5 meV when squeezed and by +3 meV when stretched, so its dE/d ln V is 0.19 eV and its dE/dP is −1.8 meV per GPa.", "Its elastic constants didn't settle whether the structure is mechanically stable, and these results are for it with its symmetry kept.", "A slope of under 1 eV in the volume is within the method's error, so even its sign is unsure."]}, "run_times": {"this_property": ["r²SCAN relaxation in a fixed cell, 5 runs (18 atoms, 200 k-points): from 4 s (1 step) to 7 s (4 steps) on 16 vCPUs (AMD EPYC), summing to 25 s.", "r²SCAN single point with band energies, 3 runs (18 atoms, 75 k-points, bands at 32 k-points): 8 s each on 4 vCPUs (AMD EPYC), summing to 24 s.", "Together these used 8.3 vCPU-minutes."]}}